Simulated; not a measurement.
{"formula": "SrP2", "space_group": "P2_1/c", "property": "Seebeck coefficient against doping and temperature", "of": {"carriers": "electrons"}, "method": {"name": "Boltzmann equation at a constant relaxation time, on HSE06's bands with spin–orbit coupling, as our own script fitted them to its levels and r²SCAN's", "program": "The DFT code and BoltzTraP2 26.3.1", "known_error": "In our only tests with gaps over 1 eV in r²SCAN, on three oxides and TiCoSb, whose gaps reach 2.2 eV, it fell short of all 14 measured coefficients, typically by a third. Our checks add no k-points between the lines that a note describes, so a value can occasionally be off by several times what they show, above all where many bands cross near an edge, as in a supercell."}, "notes": ["Each mass is that of one parabolic band with as many electrons and the same conductivity or Seebeck coefficient.", "The values without an axis are for grains of all orientations side by side. In so low a symmetry the axes are the conductivity's principal ones, which are found anew at each doping and temperature.", "While one sign of carrier conducts, the coefficient depends on how the relaxation time changes with energy, and not on its length. The second set of values has scattering in proportion to the density of states, which in doped crystals missed measurements by more, nearly always falling short, and sometimes had the wrong sign.", "Doping only moves the Fermi level in the static crystal's bands, which is crude at 10²¹ per cm³. Phonon drag and polarons are left out, and whether the crystal can be so doped or so heated isn't calculated."], "caution": "Some of these results are doubtful; see the notes after them.", "values": {"net_doping_per_cm3": [1e+18, 1e+19, 1e+20, 1e+21], "seebeck_coefficient_microvolt_per_K": {"300 K": [-425, -232, -80, -47], "600 K": [-531, -336, -167, -84], "900 K": [-616, -420, -239, -114]}, "seebeck_coefficient_with_scattering_by_density_of_states_microvolt_per_K": {"300 K": [-378, -188, -25, 2], "600 K": [-457, -260, -76, 6], "900 K": [-516, -319, -129, -5]}, "seebeck_coefficient_by_axis_microvolt_per_K": {"best conducting": {"300 K": [-423, -230, -69, -49], "600 K": [-517, -321, -148, -81], "900 K": [-597, -400, -219, -107]}, "second": {"300 K": [-428, -236, -95, -52], "600 K": [-552, -358, -193, -92], "900 K": [-642, -446, -263, -120]}, "third": {"300 K": [-430, -238, -95, -37], "600 K": [-549, -354, -186, -78], "900 K": [-634, -438, -255, -119]}}, "conductivity_over_relaxation_time_1e18_per_ohm_m_s": {"300 K": [0.055, 0.55, 4.9, 25], "600 K": [0.047, 0.46, 4.0, 24], "900 K": [0.036, 0.35, 3.2, 21]}, "conductivity_over_relaxation_time_by_axis_1e18_per_ohm_m_s": {"best conducting": {"300 K": [0.1, 1.0, 8.5, 32], "600 K": [0.081, 0.8, 6.6, 31], "900 K": [0.057, 0.56, 5.0, 28]}, "second": {"300 K": [0.033, 0.33, 3.1, 23], "600 K": [0.031, 0.3, 2.9, 22], "900 K": [0.026, 0.26, 2.5, 20]}, "third": {"300 K": [0.03, 0.3, 2.9, 20], "600 K": [0.028, 0.28, 2.6, 18], "900 K": [0.024, 0.23, 2.2, 16]}}, "undoped_seebeck_coefficient_microvolt_per_K": {"900 K": -203}, "undoped_seebeck_coefficient_with_scattering_by_density_of_states_microvolt_per_K": {"900 K": -532}, "undoped_seebeck_coefficient_by_axis_microvolt_per_K": {"best conducting": {"900 K": -234}, "second": {"900 K": null}, "third": {"900 K": -426}}, "undoped_conductivity_over_relaxation_time_1e18_per_ohm_m_s": {"900 K": 0.00084}, "undoped_conductivity_over_relaxation_time_by_axis_1e18_per_ohm_m_s": {"best conducting": {"900 K": 0.0013}, "second": {"900 K": 0.00069}, "third": {"900 K": 0.00055}}, "undoped_carriers_of_each_sign_per_cm3": {"900 K": 1.4e+16}, "fermi_level_above_the_conduction_band_bottom_eV": {"300 K": [-0.06, 0.0, 0.12, 0.33], "600 K": [-0.19, -0.07, 0.08, 0.31], "900 K": [-0.35, -0.17, 0.02, 0.27]}, "conductivity_mass_in_electron_masses": {"300 K": [0.51, 0.52, 0.58, 1.1], "600 K": [0.6, 0.61, 0.7, 1.2], "900 K": [0.79, 0.8, 0.87, 1.3]}, "seebeck_mass_in_electron_masses": {"300 K": [0.59, 0.59, 0.6, 1.6], "600 K": [0.67, 0.68, 0.77, 1.5], "900 K": [0.87, 0.87, 0.96, 1.4]}, "highest_power_factor_over_relaxation_time_1e10_W_per_m_K2_s": {"300 K": 5.5, "600 K": 16, "900 K": 28}, "doping_at_that_power_factor_per_cm3": {"300 K": 1e+21, "600 K": 9e+20, "900 K": 8e+20}, "seebeck_coefficient_at_that_power_factor_microvolt_per_K": {"300 K": -47, "600 K": -87, "900 K": -123}, "with_a_coefficient_of_at_least_100_microvolt_per_K": {"highest_power_factor_over_relaxation_time_1e10_W_per_m_K2_s": {"300 K": 3.6, "600 K": 16}, "doping_at_that_power_factor_per_cm3": {"300 K": 3e+19, "600 K": 6e+20}, "seebeck_coefficient_at_that_power_factor_microvolt_per_K": {"300 K": -143, "600 K": -101}}, "gap_of_these_bands_eV": 1.44}, "structure": {"cell": {"a": 6.152, "b": 11.947, "c": 7.499, "beta": 126.8}, "sites": [["Sr", "2a", 0, 0, 0], ["Sr", "4e", 0.2907, 0.1667, 0.6869], ["P", "4e", 0.1609, 0.6932, 0.3326], ["P", "4e", 0.2912, 0.6319, 0.9345], ["P", "4e", 0.4309, 0.6017, 0.2831]], "relaxed_in": "r²SCAN", "starting_structure": "a calculated one from the Materials Project"}, "ground_state": {"method": "r²SCAN", "program": "dft", "energy_above_hull_meV_per_atom": 0, "magnetic_order": "none"}, "notes_on_the_results": {"notes": ["The bands are r²SCAN's, corrected by a fit to HSE06's own levels at 37 k-points. Near the edges the fit misses a point that is left out of it by about 3 meV, on average.", "The bands have a gap of 1.44 eV, against a gap of 1.04 eV in r²SCAN with spin–orbit coupling.", "Within 0.3 eV of their bottom, the conduction bands have minima at Γ (one valley), at a point near k = (0.17, 0, −0.28) (2 valleys, 0.18 eV higher) and at a point near k = (0.08, 0, −0.13) (2 valleys, 0.25 eV higher). Here k is in the reciprocal axes of the conventional cell. Valleys with a barrier of under 15 meV between them count as one. Where two bands cross, the interpolation can make the crossing look like a valley.", "The sums count the calculated bands' states within 1.2 eV of the band edges, with BoltzTraP2's limit on the Fermi function's argument (fd._FD_XMAX) set to 60. For the second set, our script finds the mean squared velocity at each energy in bins of 0.005 meV, on up to eight randomly shifted k-meshes.", "BoltzTraP2 interpolated the bands from 553 k-points that symmetry leaves distinct, and misses further points near the edges by about 3 meV. The crystal's lattice planes lie up to 11.9 Å apart, so each k-point near a band edge was put on a line of 12 across the zone, at right angles to those planes. As a check, the sums were repeated with lines of half as many, and with a Fourier series that is smoother from one line to the next, each time with other random shifts. That changes the given tables of Seebeck coefficients and conductivities by 5% or less, with a coefficient's size taken as at least 86 μV/K and at most 500. Any that it changes by over 5%, or doesn't give, is null, as is an axis's coefficient wherever its conductivity is. So is any mass or power factor that rests on one, or itself changes by over 10%, or whose best doping isn't settled.", "The undoped values hang on the gap, and the coefficient above all on the assumption that electrons and holes have the same relaxation time. At 900 K they hold only for a perfect crystal, since a real one's defects can outnumber so few carriers. At 300 and 600 K so few carriers cross the gap that they aren't given.", "The highest power factor is sought among the dopings of 10¹⁷ to 10²¹ per cm³ that give the coefficient the carriers' own sign, and leave the Fermi level within 0.5 eV of the gap. At 300 K it is still rising at one of those limits. At 300 and 600 K its coefficient is under 100 μV/K in size, so the carriers' own conduction of heat would leave a poor thermoelectric.", "The remaining notes are on the crystal's structure and ground state.", "At its size, the gap in r²SCAN is typically 20 to 40% too narrow, by our tests, and can be under half the real one."]}, "run_times": {"this_property": ["r²SCAN+SOC single point with band energies, 9 runs (18 atoms, 20 k-points): from 19 s (bands at 7 k-points) to 3.4 min (bands at 105 k-points) on 16 vCPUs, summing to 11 min.", "Gaussian-process model of a hybrid's correction to the bands, 3 runs: 1 to 2 s each on 4 vCPUs (AMD EPYC), summing to 4 s.", "HSE06+SOC single point with band energies, 2 runs (18 atoms, 12 k-points, light settings): 1.9 min (bands at 12 k-points) and 2.4 min (bands at 18 k-points) on 32 vCPUs (AMD EPYC).", "BoltzTraP2, band interpolation and Boltzmann transport, 3 runs (18 atoms, 12 bands): from 13 s (411 irreducible k-points) to 15 s (553 irreducible k-points) on 4 vCPUs (AMD EPYC), summing to 43 s.", "BoltzTraP2, band interpolation and search for valleys (18 atoms, 12 bands, 245 irreducible k-points): 4 s on 4 vCPUs (AMD EPYC).", "Together these used 5.4 vCPU-hours."]}}